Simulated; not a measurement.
{"material": "amorphous SiO₂/largely crystalline HfO₂ with an oxide layer of 75% La and 25% Lu", "family": "dipole layers between amorphous silica and largely crystalline hafnia", "design": {"dopant": "Lu", "codopant": "La", "share": 75}, "added_cations_1e14_per_cm2": {"La": 5.44, "Lu": 1.81}, "method": "Learned potentials made this structure. NEP89 quenched the two films, and PET-MAD relaxed them, and then, with every mass set to 25 u, melted the middle of the stack at 5000 K, held it at 3200 K for 4.5 ps, cooled it to 1400 K in 9 ps and then to 100 K, and relaxed it. r²SCAN at 500 eV (PAW, Γ point, dipole correction) then relaxed it for up to 12 steps, towards 0.12 eV/Å. Atoms tagged 0 stayed where the potentials put them, and those tagged 2 moved as one body. The undoped stacks' and crystalline oxides' values were calculated beforehand in the DFT code, with the same PAW files. A threshold shift is the vacuum step of a blank, which is the same stack with a layer of HfO₂, less this stack's.", "check_against_measurements": "This method missed its check: for six elements, differences between mean shifts were 0.32 V off, where 0.25 was allowed and predicting no change gives 0.44. That supports a large change's direction, and not its size. The other quantities are unchecked. No measured shift was compared for Lu.", "limits": "There is no silicon channel, gate metal or fixed charge, and the layer was put at the interface by hand. The potentials have no explicit long-range electrostatics. PET-MAD's energies favour large dipoles more than r²SCAN's do, so it probably exaggerates differences between layers. The slab's free faces can set its gap. The melt's height is fixed by an assumed volume for each oxide, which the added thickness mostly repeats.", "note": "This is one small glass. Its step scatters from glass to glass by 0.6 to 1.2 V, depending on the layer, so only the mean of many is a prediction. A state's shares are as the DFT code divides it among the atoms, and another division would give other shares.", "zero_of_the_shifts": "The blank only adds HfO₂ to HfO₂, which should shift nothing, yet its vacuum step lies 0.26 ± 0.05 V from that of the stack with no layer, for an unknown cause. So the zero of these shifts is unsure by about that much, and those from the blank were mostly more negative than the measured ones.", "threshold_shift_of_all_cells_V": {"mean": -0.518, "standard_error": 0.065, "cells": 128, "mean_from_the_stack_with_no_layer": -0.254}, "r2SCAN": {"vacuum_step_hafnia_less_silica_eV": -0.048, "slab_gap_eV": 3.583, "highest_filled_state_shares": {"Si": 0.0, "O": 0.94, "Hf": 0.06, "La": 0.0, "Lu": 0.0}, "lowest_empty_state_shares": {"Si": 0.0, "O": 0.47, "Hf": 0.5, "La": 0.02, "Lu": 0.0}, "threshold_shift_V": -1.113, "largest_force_left_eV_per_angstrom": 0.083, "dopants": {"La": {"effective_coordination_number": 5.13, "oxygen_bond_angstrom": 2.409, "share_of_its_oxygens_on_Si": 0.58, "share_of_its_oxygens_on_Hf": 0.38}, "Lu": {"effective_coordination_number": 4.92, "oxygen_bond_angstrom": 2.181, "share_of_its_oxygens_on_Si": 0.6, "share_of_its_oxygens_on_Hf": 0.2}}, "Si_O_Si_bridges": 41, "oxygens_on_one_Si": 14, "O_O_bonds": 0}, "structure_from_the_learned_potentials": {"cell_angstrom": [10.5, 10.5, 30.0], "elements": "Si Si O O Si O Si O Si Si O O O O O O Si O O Si O O Si O O O O O Si O O O O Si O O Si Si O O Si O Si Si O O Si Si O O O O O O Si O O O O O O O Si O O Si O Si Si O O Si O O O O O O Hf O Hf O O O Hf O O O O O O O Hf O O Hf O O O Hf O Hf Hf Hf Hf O Hf O Hf Hf O Hf O O O O O Hf O O Hf Hf O O Hf Hf O O O O O O O O O Hf Hf O O O Hf O Hf Hf O O O La O O La La O O O Lu La Lu O O La O O La", "tags": "01010000111000011101111001001111111001100001110001010110001110011110111022211112211121111122122211112122122121122121211221212111121112221121111211111111111111111111", "positions_angstrom": [[4.026, 0.804, 6.283], [8.817, 4.459, 10.441], [7.85, 9.579, 5.437], [8.123, 5.82, 9.992], [6.425, 9.243, 6.195], [7.815, 1.216, 8.651], [9.622, 6.257, 6.112], [5.628, 2.714, 8.93], [4.924, 9.611, 12.638], [2.533, 2.725, 10.973], [1.031, 5.628, 12.262], [0.784, 2.546, 5.592], [5.471, 4.987, 5.643], [0.204, 5.222, 5.412], [9.85, 6.064, 7.731], [8.609, 7.884, 11.896], [6.922, 2.06, 9.722], [1.91, 9.828, 9.604], [6.724, 6.075, 7.704], [6.728, 6.22, 9.309], [10.099, 4.272, 9.529], [3.556, 3.855, 10.318], [0.348, 4.163, 12.389], [9.876, 7.841, 5.765], [8.093, 5.905, 5.603], [4.653, 8.613, 13.865], [2.8, 4.302, 5.531], [1.184, 4.244, 7.605], [7.439, 8.498, 11.029], [6.564, 1.333, 11.129], [1.418, 6.14, 9.607], [2.364, 1.787, 9.666], [10.12, 0.385, 14.285], [4.701, 4.008, 9.191], [5.594, 5.186, 9.894], [3.598, 0.368, 7.816], [8.024, 10.09, 8.56], [1.856, 6.525, 11.159], [5.187, 0.632, 13.19], [4.524, 2.376, 6.127], [1.084, 0.961, 5.895], [5.212, 10.276, 5.811], [9.383, 9.387, 6.007], [6.444, 1.589, 12.778], [9.251, 4.402, 12.006], [3.182, 2.513, 12.427], [1.238, 4.073, 5.993], [2.177, 0.593, 8.605], [4.113, 4.438, 7.784], [6.328, 9.183, 11.978], [6.049, 7.687, 5.796], [3.389, 6.413, 11.526], [2.629, 0.649, 5.415], [8.183, 9.589, 10.06], [8.584, 0.174, 14.765], [6.734, 9.429, 7.797], [9.28, 9.691, 7.612], [1.032, 0.646, 7.483], [7.783, 3.304, 10.186], [1.028, 3.214, 11.273], [1.369, 8.076, 11.444], [10.432, 10.447, 5.314], [4.257, 4.004, 6.227], [1.334, 6.482, 20.107], [1.266, 10.422, 12.249], [2.109, 9.548, 11.194], [6.302, 3.166, 13.06], [0.467, 5.274, 8.625], [0.595, 3.959, 16.622], [6.473, 7.636, 10.001], [3.685, 9.58, 11.581], [6.55, 6.152, 6.11], [5.452, 9.814, 23.874], [7.918, 8.395, 22.532], [2.903, 9.938, 23.987], [3.178, 6.358, 16.437], [3.561, 4.772, 18.448], [1.231, 9.87, 20.344], [2.626, 2.945, 18.676], [10.426, 9.966, 24.03], [9.754, 1.391, 23.678], [4.266, 2.049, 17.736], [0.141, 8.193, 21.945], [6.419, 8.341, 18.753], [9.521, 4.729, 23.545], [2.788, 10.389, 15.685], [9.291, 6.787, 19.906], [6.709, 6.305, 20.456], [0.994, 4.469, 18.183], [0.12, 4.831, 21.852], [3.014, 6.595, 23.915], [7.942, 4.543, 22.361], [5.506, 1.619, 19.867], [0.518, 3.054, 23.824], [8.387, 6.421, 24.005], [6.674, 9.999, 22.304], [4.163, 0.108, 19.47], [9.724, 3.044, 16.618], [5.341, 4.926, 21.93], [2.642, 6.685, 18.355], [5.482, 1.339, 22.069], [4.826, 8.695, 19.799], [4.157, 8.278, 23.426], [1.847, 3.05, 22.298], [7.506, 9.941, 17.957], [2.67, 8.304, 22.012], [1.559, 10.001, 22.381], [1.316, 3.004, 20.31], [4.209, 1.091, 23.678], [0.189, 1.099, 19.722], [4.064, 6.808, 19.854], [9.579, 8.07, 23.582], [0.327, 6.481, 23.886], [5.318, 8.397, 21.76], [2.748, 4.843, 22.071], [0.122, 1.183, 21.916], [5.735, 1.782, 24.686], [5.119, 4.942, 19.875], [8.74, 4.951, 18.355], [8.605, 3.001, 24.386], [6.883, 6.37, 22.488], [10.253, 4.764, 19.778], [7.993, 0.911, 22.957], [0.569, 7.993, 14.479], [4.277, 4.978, 23.58], [7.579, 6.63, 18.68], [3.437, 8.591, 18.094], [5.668, 9.901, 16.829], [0.226, 5.268, 15.785], [3.433, 3.055, 23.749], [8.279, 7.986, 17.218], [5.994, 5.645, 17.948], [1.994, 3.17, 16.284], [5.506, 6.807, 23.862], [2.687, 1.186, 22.157], [1.64, 6.505, 22.317], [7.98, 3.056, 17.983], [0.79, 7.686, 17.812], [5.965, 4.334, 24.366], [7.012, 1.323, 18.431], [3.883, 0.05, 17.357], [6.558, 10.276, 20.337], [0.1, 8.277, 19.623], [6.794, 2.848, 23.447], [8.307, 9.118, 14.365], [4.036, 3.028, 20.225], [6.967, 3.491, 16.31], [2.73, 8.074, 15.109], [7.726, 1.167, 13.73], [0.301, 3.419, 13.789], [1.695, 1.492, 14.269], [4.731, 4.847, 12.484], [8.316, 0.368, 16.325], [1.571, 1.233, 18.345], [6.511, 3.471, 19.504], [9.899, 7.148, 16.01], [6.563, 7.703, 15.162], [10.106, 8.983, 12.955], [8.21, 6.21, 15.003], [9.443, 2.747, 19.493], [4.76, 4.416, 16.368], [5.259, 5.709, 14.456], [9.408, 9.985, 19.099], [8.44, 3.997, 14.634]]}, "structure_after_r2SCAN": {"cell_angstrom": [10.5, 10.5, 30.0], "elements": "Si Si O O Si O Si O Si Si O O O O O O Si O O Si O O Si O O O O O Si O O O O Si O O Si Si O O Si O Si Si O O Si Si O O O O O O Si O O O O O O O Si O O Si O Si Si O O Si O O O O O O Hf O Hf O O O Hf O O O O O O O Hf O O Hf O O O Hf O Hf Hf Hf Hf O Hf O Hf Hf O Hf O O O O O Hf O O Hf Hf O O Hf Hf O O O O O O O O O Hf Hf O O O Hf O Hf Hf O O O La O O La La O O O Lu La Lu O O La O O La", "tags": "01010000111000011101111001001111111001100001110001010110001110011110111022211112211121111122122211112122122121122121211221212111121112221121111211111111111111111111", "positions_angstrom": [[4.026, 0.804, 6.283], [8.808, 4.477, 10.412], [7.85, 9.579, 5.437], [8.09, 5.821, 9.963], [6.425, 9.243, 6.195], [7.815, 1.216, 8.651], [9.622, 6.257, 6.112], [5.628, 2.714, 8.93], [4.778, 9.648, 12.566], [2.487, 2.727, 10.96], [1.248, 5.535, 12.26], [0.784, 2.546, 5.592], [5.471, 4.987, 5.643], [0.204, 5.222, 5.412], [9.85, 6.064, 7.731], [8.429, 7.845, 11.886], [6.921, 2.06, 9.729], [1.824, 9.803, 9.543], [6.724, 6.075, 7.704], [6.688, 6.216, 9.304], [10.063, 4.262, 9.472], [3.506, 3.85, 10.28], [0.367, 4.156, 12.345], [9.876, 7.841, 5.765], [8.093, 5.905, 5.603], [4.495, 8.612, 13.744], [2.8, 4.302, 5.531], [1.184, 4.244, 7.605], [7.313, 8.512, 10.991], [6.513, 1.309, 11.103], [1.406, 6.14, 9.596], [2.389, 1.747, 9.686], [9.908, 0.326, 14.285], [4.691, 3.998, 9.192], [5.573, 5.171, 9.891], [3.598, 0.368, 7.816], [8.024, 10.09, 8.56], [1.898, 6.541, 11.115], [5.048, 0.66, 13.137], [4.524, 2.376, 6.127], [1.084, 0.961, 5.895], [5.212, 10.276, 5.811], [9.383, 9.387, 6.007], [6.323, 1.594, 12.736], [9.311, 4.552, 11.953], [3.092, 2.58, 12.435], [1.238, 4.073, 5.993], [2.177, 0.593, 8.605], [4.113, 4.438, 7.784], [6.169, 9.226, 11.868], [6.049, 7.687, 5.796], [3.453, 6.54, 11.356], [2.629, 0.649, 5.415], [8.146, 9.579, 10.061], [8.37, 0.138, 14.789], [6.734, 9.429, 7.797], [9.28, 9.691, 7.612], [1.032, 0.646, 7.483], [7.808, 3.271, 10.251], [0.97, 3.207, 11.179], [1.308, 8.043, 11.432], [10.432, 10.447, 5.314], [4.257, 4.004, 6.227], [0.915, 6.234, 19.919], [1.043, 10.414, 12.139], [1.964, 9.548, 11.144], [6.186, 3.186, 12.955], [0.467, 5.274, 8.625], [0.254, 3.815, 16.433], [6.401, 7.648, 9.93], [3.53, 9.686, 11.524], [6.55, 6.152, 6.11], [5.021, 9.551, 23.656], [7.486, 8.131, 22.313], [2.471, 9.674, 23.769], [2.604, 6.024, 16.242], [3.167, 4.515, 18.242], [0.83, 9.618, 20.131], [2.215, 2.691, 18.456], [9.994, 9.702, 23.812], [9.322, 1.128, 23.459], [3.86, 1.764, 17.537], [-0.295, 7.933, 21.727], [6.043, 8.094, 18.586], [9.089, 4.465, 23.326], [2.533, 10.13, 15.444], [8.873, 6.505, 19.727], [6.281, 6.043, 20.232], [0.596, 4.297, 18.001], [-0.312, 4.559, 21.637], [2.582, 6.332, 23.697], [7.51, 4.28, 22.142], [5.07, 1.382, 19.632], [0.086, 2.791, 23.606], [7.955, 6.157, 23.787], [6.242, 9.736, 22.086], [3.781, -0.185, 19.23], [9.421, 2.857, 16.395], [4.92, 4.65, 21.714], [2.198, 6.428, 18.144], [5.05, 1.075, 21.85], [4.412, 8.401, 19.572], [3.726, 8.014, 23.207], [1.415, 2.787, 22.08], [7.153, 9.723, 17.933], [2.238, 8.041, 21.793], [1.127, 9.737, 22.163], [0.898, 2.753, 20.084], [3.777, 0.828, 23.46], [-0.213, 0.866, 19.523], [3.62, 6.552, 19.643], [9.148, 7.806, 23.364], [-0.105, 6.217, 23.668], [4.887, 8.152, 21.535], [2.316, 4.579, 21.852], [-0.3, 0.939, 21.704], [5.303, 1.518, 24.468], [4.698, 4.69, 19.669], [8.293, 4.658, 18.163], [8.173, 2.737, 24.168], [6.452, 6.106, 22.27], [9.812, 4.499, 19.573], [7.561, 0.647, 22.738], [0.355, 7.88, 14.341], [3.845, 4.715, 23.361], [7.195, 6.366, 18.477], [3.116, 8.289, 17.772], [5.403, 9.64, 16.603], [-0.19, 5.13, 15.63], [3.002, 2.792, 23.53], [7.952, 7.809, 17.105], [5.564, 5.512, 17.684], [1.671, 3.031, 16.139], [5.074, 6.544, 23.644], [2.256, 0.923, 21.938], [1.209, 6.241, 22.099], [7.62, 2.743, 17.687], [0.384, 7.473, 17.669], [5.534, 4.07, 24.148], [6.558, 1.101, 18.23], [3.598, -0.248, 17.108], [6.198, 10.046, 20.101], [-0.326, 8.02, 19.472], [6.363, 2.584, 23.228], [8.102, 9.083, 14.363], [3.603, 2.767, 20.026], [6.648, 3.343, 16.055], [2.565, 7.724, 14.844], [7.564, 1.167, 13.727], [0.231, 3.348, 13.693], [1.491, 1.353, 14.217], [4.536, 4.832, 12.446], [8.059, 0.34, 16.347], [1.11, 1.022, 18.108], [6.038, 3.253, 19.162], [9.591, 7.076, 15.836], [6.26, 7.669, 15.126], [9.902, 8.996, 12.918], [7.879, 6.144, 14.823], [9.013, 2.478, 19.278], [4.407, 4.223, 16.208], [4.711, 5.803, 14.42], [8.996, 9.745, 18.988], [8.258, 3.954, 14.473]]}, "run_times": ["melt and quench of 2 cells with the learned potential PET-MAD, 64 runs (164 atoms): 2,238 to 6,788 s each on 4 vCPUs (AMD EPYC, Intel Xeon).", "r²SCAN relaxation, 128 runs (164 atoms): 142 to 1,430 s each on 16 vCPUs (AMD EPYC, Intel Xeon).", "HSE06 single point, 4 runs (164 atoms): 454 to 847 s each on 16 vCPUs (AMD EPYC, Intel Xeon)."]}